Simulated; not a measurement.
{"property": "XPS core-level shifts at a defect", "host": "wurtzite GaN", "formula": "GaN", "space_group": "P6_3mc", "defect": "P on a site of Ga", "symbol": "P_Ga(+2)", "charge": 2, "series": ["Core-level shifts of the host's atoms around a guest on a site of Ga in wurtzite GaN"], "method": "Every value is calculated by DFT, and not measured, in the plane-wave PAW program VASP 6.6.1. The cell has 156 sites, on a lattice from r²SCAN in our DFT code, with one mean-value k-point, a cutoff of 410 eV, a finer grid for the density than usual and the PAW files Ga_d_GW, N and P_GW. The start is the lowest state of this charge in an earlier search of many sites, shapes and spins, in r²SCAN and HSE06. Its relaxation is in the meta-GGA r²SCAN, as a closed shell. That state's bonds, charges and core levels are used to choose at most three atoms, within 5.5 Å of the defect. On that structure, r²SCAN, the screened hybrid HSE06 and the GGA PBEsol give each one's binding energy as the difference of two total energies (ΔSCF), without and with a whole core hole. Its electron leaves the cell, the valence electrons relax, and the atoms and the other core electrons are held. The hole has no spin, and there is no spin–orbit coupling. Such an energy holds a constant of the PAW file, so only its shift is given, from a reference in the same supercell. Our own code aligns each cell with the perfect one by its far atoms' core levels, and takes out the potential of a charged defect's images, as Kumagai and Oba's point charges (Phys. Rev. B 89, 195205) in the crystal's calculated static permittivity. Bader charges are from critic2, with the smooth valence density summed in the whole density's basins, so they can differ from all-electron ones. The warm-ups start from neutral atoms' density, which in a charged cell draws a harmless warning from VASP's mixer (BRMIX).", "definitions": "A positive shift is to a higher binding energy. It's that between two peaks of one sample, with one Fermi level, in the limit of few defects. A defect that moves the Fermi level also moves all the peaks together, which isn't counted. A charged defect's own potential is counted, with no screening by free carriers or by a nearby defect of the other sign. The initial-state part is from the Kohn–Sham core level in the ground state, and the screening part is the rest, which is negative where the electrons screen the hole better than at the reference. The final state is the one that an SCF with a closed shell reached, and there are no satellites, widths or intensities. Few atoms lie beside a dilute defect, so a shift doesn't show that its peak could be seen. A small v is a vacancy.", "lab_check": "This method missed its lab check, whose mark was a mean miss of 25%. On 36 shifts of a host's atom with one or two known bonds changed, r²SCAN's mean miss was 0.63 eV, or 56% of the measured shifts' mean size (59% in HSE06 and 52% in PBEsol). Of the 34 that were measured at 0.3 eV or more, it gave 33 the right sign and 1 almost no shift, but it gave the smaller shift of Si–H in silicon the wrong sign. All are lines of O, C, Si, Ge or As, so no metal's line was checked, and none was measured at a lone defect in a bulk crystal. They are of the same bond at a surface, at an interface or in a film, where its strain, screening and charge differ. Our shift was too large in 13 of the 14 where our defect was charged (mostly O–H), and too small in 15 of the 22 where it was neutral. On 6 shifts between two forms of a guest, mostly in heavily doped or implanted samples, r²SCAN's mean miss was 2.55 eV (89%), with every sign right. Most of that miss is from two shifts in SiO₂ between forms of opposite charge, which it made about 2.5 times too large.", "known_error": "In our tests in r²SCAN, a cell about twice as large moved 35 shifts at 16 charged defects by a mean 0.02 eV (1.5% of their mean size) and at most 0.08, and 12 shifts at 6 neutral ones by a mean 0.04 eV (6%) and at most 0.15, at a deep defect in silicon. A cutoff of 600 eV with harder PAW files for the light elements moved 20 shifts by a mean 0.01 eV (0.7%). Like atoms' core levels in the perfect cells differ by up to 0.04 eV, and mostly by under 0.01, so a shift of under 0.1 eV means little. Searching 47 defects again, with three times the random moves, found a state that was over 0.1 eV lower at 5 of their 154 stable charges (3%), all in oxides.", "notes": ["P's own line isn't given, as this defect is the reference for P's other forms in this crystal."], "lines": [{"line": "N 1s", "atom": "N3", "which": "the N whose bonds the defect changes most, or one of several such, which is on or near a site of its own, 1.7 Å from the nearest part of the defect", "neighbours_in_r²SCAN": "1 P at 1.69 Å and 3 Ga at 2.07 to 2.08 Å", "Bader_charge_in_r²SCAN_e": -1.83, "against": "the line of N in the perfect crystal", "shift_eV": {"r²SCAN": 1.8, "HSE06": 1.83, "PBEsol": 1.71}, "agreement_between_methods": "The three methods agree on the sign. They span 0.12 eV, or 7% of their mean size.", "parts_in_r²SCAN_eV": {"initial_state": 1.73, "screening": 0.07}, "alignment_and_images_included_in_r²SCAN_eV": 0.65, "reference_sites_in_r²SCAN": [{"neighbours": "4 Ga at 1.95 Å", "Bader_charge_e": -1.61}]}, {"line": "Ga 2p", "atom": "Ga13", "which": "of the Ga at and around the defect, the one with the largest initial-state shift, which is on or near a site of its own, 3.2 Å from the nearest part of the defect", "neighbours_in_r²SCAN": "4 N at 1.92 to 2.07 Å", "Bader_charge_in_r²SCAN_e": 1.62, "against": "the line of Ga in the perfect crystal", "shift_eV": {"r²SCAN": 1.0, "HSE06": 1.03, "PBEsol": 0.98}, "agreement_between_methods": "The three methods agree on the sign. They span 0.05 eV, or 5% of their mean size.", "parts_in_r²SCAN_eV": {"initial_state": 1.0, "screening": 0.0}, "alignment_and_images_included_in_r²SCAN_eV": 0.63, "reference_sites_in_r²SCAN": [{"neighbours": "4 N at 1.95 Å", "Bader_charge_e": 1.61}]}], "structure_in_r²SCAN": {"shape": "One P lies on a 4-fold site of Ga, with 4 N at 1.69 to 1.70 Å.", "largest_force_eV_per_Å": 0.03, "triplet_above_the_closed_shell_at_this_structure_and_k_point_eV": 3.1, "nearest_and_most_shifted_atoms": {"columns": "atom, x, y and z (Å from the defect's middle), Bader charge (e), and initial-state shift (eV; Ga 2p and N 1s) from its own site in the perfect crystal, or for one of the defect's own atoms from its reference", "rows": ["P1 0.000 0.000 0.000 +3.33 –", "N2 1.381 0.799 -0.562 -1.83 +1.73", "N3 -1.382 0.799 -0.561 -1.83 +1.73", "N4 0.000 -1.598 -0.561 -1.83 +1.73", "N5 0.001 0.000 1.701 -1.83 +1.70", "Ga6 -1.618 0.934 2.569 +1.62 +0.99", "Ga7 1.620 0.935 2.568 +1.62 +0.99", "Ga8 0.002 -1.870 2.569 +1.62 +0.99", "Ga9 -3.183 -0.038 0.022 +1.62 +0.99", "Ga10 3.183 -0.038 0.019 +1.62 +0.99", "Ga11 1.624 -2.741 0.020 +1.62 +0.99", "Ga12 1.558 2.781 0.019 +1.62 +1.00", "Ga13 -1.623 -2.743 0.023 +1.62 +1.00", "Ga14 -1.563 2.779 0.021 +1.62 +1.00", "Ga15 -1.566 0.905 -2.625 +1.62 +0.98", "Ga16 1.566 0.904 -2.627 +1.62 +0.97"]}, "primitive_cell_Å": ["3.1839 0.0000 0.0000", "-1.5920 2.7574 0.0000", "0.0000 0.0000 5.1846"], "supercell_matrix": [[3, -1, 1], [-2, -3, 2], [1, -2, -2]], "nearest_image_Å": 12.6}, "run_times": ["r²SCAN relaxation in VASP, with core levels and a triplet's single point (156 atoms): 953 s on 16 vCPUs (AMD EPYC).", "r²SCAN relaxation of the perfect cell in VASP, with core levels (156 atoms): 701 s on 16 vCPUs (AMD EPYC).", "r²SCAN single point in VASP, and its Bader charges in critic2, 2 runs (156 atoms): 605 to 612 s each on 16 vCPUs (AMD EPYC).", "r²SCAN single points without a core hole and with each, in VASP, from a semilocal warm-up, 3 runs (156 atoms): 970 to 1,248 s each on 16 vCPUs (AMD EPYC).", "HSE06 single point without a core hole, in VASP, from a semilocal warm-up, 2 runs (156 atoms): 2,186 to 3,015 s each on 16 vCPUs (AMD EPYC, Intel Xeon).", "HSE06 single point with a core hole, in VASP, from a semilocal warm-up, 4 runs (156 atoms): 1,786 to 2,745 s each on 16 vCPUs (AMD EPYC, Intel Xeon).", "PBEsol single points without a core hole and with each, in VASP, from a semilocal warm-up, 3 runs (156 atoms): 486 to 920 s each on 16 vCPUs (AMD EPYC).", "PBEsol single point without a core hole, in VASP, from a semilocal warm-up (156 atoms): 181 s on 16 vCPUs (Intel Xeon)."]}